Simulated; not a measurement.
{"material": "amorphous B₅₃C₂₆H₁₆Si₅ at 2.004 g/cm³", "family": "covalent amorphous films", "design": {"base": "B", "second": "H", "second_percent": 16, "third": "Si", "third_percent": 5, "fourth": "C", "fourth_percent": 26, "packing": 81}, "nominal_atomic_percent": {"B": 53.0, "C": 26.0, "H": 16.0, "Si": 5.0}, "method": "One cell of this glass, which learned potentials quenched from the melt and DFT then relaxed. One cell's values scatter about the glass's. Springs hindered gas molecules from forming while it was hot, and where there is Si they also hinder any O from bonding to C or H. The density is an input. So fast a quench leaves far more dangling bonds than a real film has, and the composition may really crystallise or unmix. VASP then calculated the cells in r²SCAN+rVV10 at one k-point, without spin. A learned potential proposes how the ions follow a strain or a field, and directions in which it slides are pinned. That can leave one cell's modulus a fifth too high. The moduli are Voigt's averages, an upper bound. Neighbours are counted within 0.4 Å of the sum of their covalent radii but not across four-membered rings, and their means are over the atoms other than hydrogen. The mean bond length averages each kind of bond's median, and leaves out bonds to hydrogen. The formation energy is from the elements' crystals and molecules, with no correction. The electrons' responses are plain r²SCAN's. The spectrum is of independent electrons on a finer mesh, with the empty bands raised by HSE06's shift. The index is at 633 nm, from ε∞ in a finite field, with that spectrum's dispersion.", "check_against_measurements": {"summary": "Against measurements on deposited films, at their measured densities, this method's mean error, and its root-mean-square error in a change, were: Young's modulus 15% high and 31% (9 cases, and 4 with no value); index 31% high and 76% (10 cases, and 7 with no value); dielectric constant κ 4% low and 23% (13 cases, and 1 with no value). Over amorphous materials of all sorts, they were 1% high and 2% for 50 bond lengths, and 1% high and 13% for 53 coordination numbers. The index did no better than predicting no change. No formation energy or thermal conductivity was compared.", "properties": {"Young's modulus": {"bar": "missed, with an error in a change of 31%, against a bar of 22% and 143% for predicting no change", "least_change_taken_as_resolved": "37%"}, "dielectric constant κ": {"bar": "missed, with an error in a change of 23%, against a bar of 15% and 40% for predicting no change", "least_change_taken_as_resolved": "27%"}, "mean bond length": {"bar": "missed, with an error in a change of 2.7% among films, against a bar of 2% and 22% for predicting no change", "least_change_taken_as_resolved": "4%"}, "mean coordination number": {"bar": "missed, with an error in a change of 13% (15% among films), against a bar of 10% and 69% for predicting no change", "least_change_taken_as_resolved": "17%"}}, "failed": {"refractive index": "an error in a change of 76%, against a bar of 3.5% and 18% for predicting no change"}}, "atoms_in_the_cell": {"B": 60, "C": 29, "H": 18, "Si": 6}, "density_g_per_cm3": 2.004, "youngs_modulus_gpa": 184.377, "mean_coordination": 4.674, "mean_bond_length_angstrom": 1.751, "formation_energy_ev_per_atom": 0.22, "pressure_gpa": -6.966, "bulk_modulus_gpa": 106.793, "shear_modulus_gpa": 76.047, "hse06_gap_between_levels_at_gamma_ev": 0.319, "failures": ["It gave no response to a field. Its gap in r²SCAN is under 0.25 eV, which is too narrow for a finite field."], "structure_from_the_learned_potential": {"cubic_cell_side_angstrom": 9.935, "positions_angstrom": {"B": [[3.969, 8.561, 1.177], [5.285, 6.655, 9.175], [0.01, 8.489, 5.522], [0.314, 6.236, 0.821], [3.638, 4.435, 8.238], [9.443, 2.405, 9.844], [0.853, 8.931, 2.526], [9.008, 4.02, 5.194], [6.346, 8.048, 8.603], [3.58, 3.361, 9.689], [6.906, 7.744, 1.249], [6.812, 8.958, 0.084], [8.736, 3.279, 1.352], [6.56, 1.325, 1.634], [1.838, 1.445, 5.141], [3.865, 3.45, 6.676], [6.035, 6.404, 0.773], [0.042, 7.529, 8.13], [2.989, 7.129, 1.977], [8.173, 4.168, 9.868], [1.78, 0.414, 2.027], [4.723, 3.078, 8.166], [7.202, 5.98, 2.042], [2.664, 0.862, 7.948], [9.85, 1.295, 5.304], [0.014, 5.875, 9.01], [1.658, 8.236, 8.566], [1.168, 9.034, 0.815], [1.279, 7.456, 1.679], [1.363, 2.364, 3.77], [2.723, 0.018, 0.637], [3.951, 9.24, 5.304], [1.936, 4.114, 9.076], [6.073, 7.289, 4.5], [4.142, 1.572, 8.872], [5.367, 8.044, 0.416], [8.459, 4.579, 7.324], [1.935, 7.871, 3.342], [0.052, 8.691, 9.484], [1.59, 2.575, 9.922], [0.541, 2.741, 1.35], [2.496, 2.329, 6.498], [7.933, 2.309, 6.938], [2.676, 6.699, 9.206], [4.952, 9.034, 6.792], [3.246, 6.727, 7.252], [2.351, 4.18, 7.104], [8.602, 5.076, 1.451], [0.068, 4.443, 1.967], [2.51, 8.014, 0.448], [2.47, 9.532, 3.358], [7.692, 7.489, 9.67], [3.742, 8.377, 2.977], [8.255, 6.744, 6.228], [1.4, 6.452, 8.022], [8.314, 1.149, 9.379], [5.607, 4.72, 0.575], [2.191, 8.814, 5.896], [4.006, 1.688, 7.062], [3.738, 0.091, 2.123]], "C": [[4.665, 8.087, 4.304], [9.236, 4.513, 8.696], [6.672, 7.133, 6.046], [8.974, 5.336, 6.014], [7.183, 0.549, 0.415], [9.169, 7.922, 6.822], [2.388, 9.216, 7.536], [2.612, 1.265, 9.503], [6.348, 8.336, 6.971], [7.636, 1.032, 7.827], [0.904, 1.689, 2.454], [2.557, 0.091, 4.855], [6.862, 6.169, 3.59], [4.8, 0.543, 6.237], [4.219, 4.164, 0.912], [4.039, 6.028, 8.448], [9.213, 7.21, 9.574], [1.539, 5.614, 9.489], [6.216, 3.58, 8.35], [7.131, 3.677, 7.187], [3.498, 8.326, 6.883], [0.39, 3.297, 8.738], [5.024, 1.154, 2.328], [1.263, 7.734, 4.877], [7.534, 2.495, 2.218], [2.054, 5.705, 6.738], [6.651, 4.059, 9.566], [9.123, 9.856, 5.223], [9.194, 2.565, 5.944]], "H": [[5.63, 0.903, 5.629], [7.87, 6.152, 4.013], [9.358, 9.667, 9.068], [8.558, 9.826, 4.276], [4.409, 5.11, 3.423], [6.58, 3.872, 6.259], [6.932, 3.266, 2.708], [4.617, 2.159, 2.124], [8.013, 1.998, 3.078], [5.211, 1.194, 3.409], [4.166, 7.162, 4.693], [4.44, 3.933, 5.751], [6.069, 6.247, 6.329], [6.475, 5.206, 3.963], [7.34, 8.146, 2.276], [9.683, 9.117, 2.895], [8.791, 3.989, 4.028], [9.883, 1.224, 2.734]], "Si": [[7.984, 9.392, 6.784], [1.43, 4.408, 3.451], [6.049, 0.752, 8.896], [0.967, 5.903, 5.292], [3.426, 5.14, 2.312], [0.721, 2.689, 7.095]]}}, "structure_relaxed_by_dft": {"cubic_cell_side_angstrom": 9.935, "positions_angstrom": {"B": [[3.955, 8.584, 1.172], [5.245, 6.684, 9.223], [9.895, 8.448, 5.529], [0.333, 6.199, 0.86], [3.688, 4.461, 8.219], [9.078, 2.699, 9.698], [0.832, 8.902, 2.497], [9.082, 3.955, 5.282], [6.395, 8.048, 8.623], [3.602, 3.361, 9.696], [6.903, 7.856, 1.308], [6.837, 9.018, 0.086], [8.707, 3.345, 1.427], [6.523, 1.383, 1.644], [1.77, 1.478, 5.131], [3.919, 3.424, 6.644], [5.991, 6.494, 0.854], [0.031, 7.465, 8.102], [3.009, 7.153, 1.999], [8.127, 4.193, 9.921], [1.751, 0.384, 1.963], [4.752, 3.056, 8.181], [7.148, 6.017, 2.032], [2.663, 0.896, 7.908], [9.815, 1.251, 5.356], [0.027, 5.777, 9.018], [1.655, 8.187, 8.524], [1.155, 8.998, 0.786], [1.301, 7.421, 1.672], [1.293, 2.396, 3.635], [2.731, 9.909, 0.618], [3.926, 9.145, 5.348], [2.035, 4.12, 9.054], [6.039, 7.247, 4.543], [4.153, 1.517, 8.832], [5.368, 8.069, 0.438], [8.519, 4.482, 7.321], [1.927, 7.871, 3.356], [0.077, 8.655, 9.434], [1.81, 2.648, 0.041], [0.636, 2.882, 1.342], [2.531, 2.356, 6.466], [7.906, 2.263, 6.989], [2.651, 6.711, 9.168], [4.963, 9.02, 6.795], [3.269, 6.723, 7.221], [2.389, 4.153, 7.121], [8.551, 5.12, 1.492], [0.093, 4.531, 1.884], [2.52, 7.97, 0.451], [2.439, 9.535, 3.343], [7.786, 7.58, 9.747], [3.751, 8.384, 2.992], [8.202, 6.675, 6.238], [1.405, 6.401, 7.983], [8.066, 1.359, 9.275], [5.613, 4.849, 0.573], [2.177, 8.809, 5.93], [4.051, 1.672, 7.025], [3.722, 0.113, 2.124]], "C": [[4.665, 8.084, 4.314], [9.294, 4.302, 8.706], [6.616, 7.046, 6.081], [8.993, 5.31, 6.035], [7.111, 0.643, 0.393], [9.116, 7.858, 6.818], [2.359, 9.222, 7.521], [2.67, 1.263, 9.53], [6.327, 8.286, 6.983], [7.549, 0.974, 7.772], [0.868, 1.652, 2.359], [2.479, 0.14, 4.819], [6.887, 6.23, 3.599], [4.787, 0.521, 6.159], [4.233, 4.232, 0.905], [4.053, 6.041, 8.427], [9.251, 7.121, 9.629], [1.56, 5.579, 9.461], [6.224, 3.627, 8.353], [7.153, 3.669, 7.211], [3.496, 8.313, 6.835], [0.485, 3.164, 8.845], [4.987, 1.214, 2.305], [1.234, 7.735, 4.916], [7.524, 2.513, 2.276], [2.098, 5.665, 6.722], [6.639, 4.193, 9.558], [9.083, 9.819, 5.248], [9.212, 2.51, 6.067]], "H": [[5.619, 0.838, 5.523], [7.923, 6.41, 3.941], [9.356, 9.547, 8.971], [8.611, 9.829, 4.25], [4.513, 5.114, 3.418], [6.619, 3.827, 6.259], [6.934, 3.251, 2.844], [4.576, 2.212, 2.031], [8.016, 1.935, 3.085], [5.143, 1.362, 3.389], [4.177, 7.128, 4.668], [4.511, 3.919, 5.731], [6.021, 6.161, 6.391], [6.722, 5.232, 4.049], [7.184, 8.318, 2.364], [9.679, 9.09, 2.918], [8.989, 3.897, 4.093], [9.828, 1.218, 2.644]], "Si": [[7.937, 9.335, 6.779], [1.435, 4.464, 3.422], [5.973, 0.584, 8.825], [0.96, 5.902, 5.341], [3.47, 5.141, 2.353], [0.794, 2.552, 7.178]]}}, "run_times": ["melt and quenches on learned NEPs in LAMMPS, and an anneal on PET-MAD-S 1.6, 6 runs (113 to 115 atoms): 3,636 to 8,027 s each on 4 vCPUs (AMD EPYC, Intel Xeon).", "r²SCAN+rVV10 relaxation in VASP, 6 runs (113 to 115 atoms): 385 to 810 s each on 16 vCPUs (AMD EPYC, Intel Xeon).", "r²SCAN response to a field in VASP, 3 runs (113 to 114 atoms): 1,117 to 1,784 s each on 16 vCPUs (AMD EPYC, Intel Xeon).", "r²SCAN+rVV10 force constants in VASP, 3 runs (113 to 114 atoms): 386 to 520 s each on 16 vCPUs (AMD EPYC, Intel Xeon).", "r²SCAN+rVV10 elastic constants in VASP, 6 runs (113 to 115 atoms): 478 to 1,026 s each on 16 vCPUs (AMD EPYC, Intel Xeon).", "HSE06 levels in VASP, 4 runs (113 to 114 atoms): 61 to 90 s each on 16 vCPUs (AMD EPYC, Intel Xeon).", "r²SCAN optical spectrum in VASP, 4 runs (113 to 114 atoms): 138 to 360 s each on 16 vCPUs (AMD EPYC).", "r²SCAN response to a field in VASP, with no result: 54 s on 16 vCPUs (AMD EPYC)."]}